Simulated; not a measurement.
{"formula": "Cs2SrThSe4", "space_group": "P2/m", "property": "effective masses", "method": {"name": "r²SCAN+rVV10 without spin–orbit coupling or phonons, as the bare bands' conductivity masses, averaged over each edge's carriers at 300 K", "program": "The DFT code and BoltzTraP2 26.3.1", "known_error": "We have no test on the bands of thorium, whose masses depend strongly on the functional."}, "notes": ["A carrier's mass is the harmonic mean over directions.", "The distance to the next band is the least at one k-point, among the states within 0.1 eV of the edge.", "In reality an actinide's 5f bands are much changed by spin–orbit coupling and by correlation, which are left out, so the figures for any edge that is made of them are only a rough guide.", "Coordinates of k are in the reciprocal axes of the conventional cell.", "The remaining notes are on the crystal's structure and ground state.", "The gap in r²SCAN+rVV10 is typically 20 to 30% too narrow, by our tests."], "caution": "Some of these results are doubtful; see the notes after them.", "values": {"electron_mass_mₑ": 0.66, "electron_masses_by_direction_mₑ": {"along b": 0.43, "along [101]": 0.57, "at 6° from [10−1]": 2.3}, "electron_density_of_states_mass_mₑ": 0.79, "effective_density_of_conduction_states_at_300_K_per_cm3": 1.8e+19, "conduction_bottom_at": "Γ", "distance_to_the_next_conduction_band_eV": 0.92, "hole_mass_mₑ": 1.0, "hole_masses_by_direction_mₑ": {"along b": 0.78, "at 19° from [101]": 0.96, "at 12° from [10−1]": 1.9}, "hole_density_of_states_mass_mₑ": 1.3, "effective_density_of_valence_states_at_300_K_per_cm3": 3.7e+19, "valence_top_at": "zone-boundary point k = (0.5, 0, −0.5)", "distance_to_the_next_valence_band_eV": 0.07}, "structure": {"cell": {"a": 7.694, "b": 4.44, "c": 8.699, "beta": 107.04}, "sites": [["Cs", "1a", 0, 0, 0], ["Cs", "1e", 0.5, 0.5, 0], ["Sr", "1f", 0, 0.5, 0.5], ["Th", "1g", 0.5, 0, 0.5], ["Se", "2m", 0.2523, 0, 0.6934], ["Se", "2n", 0.2852, 0.5, 0.3083]], "relaxed_in": "r²SCAN+rVV10", "starting_structure": "a calculated one from the Alexandria database"}, "ground_state": {"method": "r²SCAN+rVV10", "program": "dft", "energy_above_hull_meV_per_atom": 0, "magnetic_order": "none"}, "notes_on_the_results": {"notes": ["With spin–orbit coupling the valence top is at Γ, so the holes' masses may differ from these."]}, "run_times": {"this_property": ["r²SCAN+rVV10 single point with band energies, 5 runs (8 atoms, 32 k-points): from 8 s (bands at 63 k-points) to 15 s (bands at 256 k-points) on 16 vCPUs (AMD EPYC), summing to 60 s.", "r²SCAN+rVV10 single point with band energies (8 atoms, 32 k-points, bands at 10 k-points): 9 s on 4 vCPUs (AMD EPYC).", "BoltzTraP2, band interpolation and Boltzmann transport (8 atoms, 5 bands, 582 irreducible k-points): 28 s on 4 vCPUs (AMD EPYC).", "Together these used 18 vCPU-minutes."]}}